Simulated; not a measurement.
{"formula": "Hf5Si3", "space_group": "P6_3/mcm", "property": "Raman spectrum", "method": {"name": "harmonic modes at Γ, from force constants by perturbation theory in r²SCAN", "program": "The DFT code, with our own scripts for the modes and their symmetries", "known_error": "In our tests on 8 metals, half of 23 measured Raman lines were met within 2.1%, but three were 13 to 15% off."}, "notes": ["Only a few kinds of bond are examined in naming a mode's motion, so it may also stretch others.", "The lines' areas aren't calculated.", "The k-points can move a metal's low modes far: in our tests a denser mesh raised one by half in one metal, and made a large imaginary one real in another.", "The values leave out spin–orbit coupling."], "caution": "Some of these results are doubtful; see the notes after them.", "values": {"lines_allowed_by_symmetry": 10, "strongest_line_cm-1": null, "strongest_line_percent_of_area": null, "strongest_line_efficiency_1e-9_per_cm_per_sr": null, "total_efficiency_1e-9_per_cm_per_sr": null, "lines": [{"frequency_cm-1": 80, "symmetry": "E1g", "kinetic_energy_and_motion": "Hf 89%"}, {"frequency_cm-1": 96, "symmetry": "E2g", "kinetic_energy_and_motion": "Hf 100%"}, {"frequency_cm-1": 119, "symmetry": "E1g", "kinetic_energy_and_motion": "Hf 95%"}, {"frequency_cm-1": 120, "symmetry": "E2g", "kinetic_energy_and_motion": "Hf 94%"}, {"frequency_cm-1": 121, "symmetry": "A1g", "kinetic_energy_and_motion": "Hf 98%"}, {"frequency_cm-1": 145, "symmetry": "E2g", "kinetic_energy_and_motion": "Hf 98%"}, {"frequency_cm-1": 263, "symmetry": "E1g", "kinetic_energy_and_motion": "Si 84%, Hf 16%; stretches Hf–Si"}, {"frequency_cm-1": 327, "symmetry": "A1g", "kinetic_energy_and_motion": "Si 98%; stretches Hf–Si"}, {"frequency_cm-1": 337, "symmetry": "E2g", "kinetic_energy_and_motion": "Si 93%; stretches Hf–Si"}, {"frequency_cm-1": 375, "symmetry": "E2g", "kinetic_energy_and_motion": "Si 98%; stretches Hf–Si"}], "optical_modes_by_where_symmetry_allows_them": {"Raman": "2A1g + 3E1g + 5E2g", "infrared": "2A2u + 4E1u", "neither Raman nor infrared": "3A2g + B1g + 3B1u + 2B2g + 2B2u + 3E2u"}}, "structure": {"cell": {"a": 7.863, "c": 5.479}, "sites": [["Hf", "4d", "1/3", "2/3", 0], ["Hf", "6g", 0.2529, 0, 0.25], ["Si", "6g", 0.6096, 0, 0.25]], "relaxed_in": "r²SCAN", "starting_structure": "a calculated one from the Materials Project"}, "ground_state": {"method": "r²SCAN", "program": "dft", "energy_above_hull_meV_per_atom": 38, "magnetic_order": "none"}, "notes_on_the_results": {"notes": ["In r²SCAN the crystal has no gap, so any laser would be in resonance.", "A separate calculation of its harmonic spectrum, by frozen waves, found no imaginary mode at its own wavevectors."]}, "run_times": {"this_property": ["r²SCAN DFPT Γ-point phonons with their ground state (16 atoms, 441 k-points): 43 min on 16 vCPUs (AMD EPYC)."]}}